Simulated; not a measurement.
{"formula": "Rb3Hg2F9", "space_group": "P-3m1", "property": "electric field gradients and quadrupole couplings", "method": {"name": "r²SCAN", "program": "dft", "known_error": "These runs use the DFT code's usual PAW data, as the ground state did."}, "notes": ["The gradients are for atoms at rest. Vzz is the tensor's principal value of largest size. A coupling is the size of eQVzz/h, for the isotope's tabulated quadrupole moment Q (Stone, IAEA, INDC(NDS)-0833, 2021). A site's number counts its element's sites in the structure's order.", "Spin–orbit coupling is left out, which can move the gradients at and beside Hg. In our tests it moved some heavy elements' by next to nothing, and Bi's in Bi₂Se₃ by over half.", "We haven't compared a gradient at Hg with measurement, so the known error doesn't cover it.", "The remaining notes are on the crystal's structure and ground state.", "r²SCAN can choose the wrong magnetic order, or give one to a crystal that really has none."], "caution": "The crystal's structure or ground state is in some doubt; see the notes after the results.", "values": {"sites": {"Rb1": {"Vzz_1e21_V_per_m2": -4.37, "asymmetry": 0.08, "isotope": "87Rb", "quadrupole_coupling_size_MHz": 14.1, "highest_NQR_line_MHz": 7.06}, "Rb2": {"Vzz_1e21_V_per_m2": 2.71, "asymmetry": 0.1, "isotope": "87Rb", "quadrupole_coupling_size_MHz": 8.75, "highest_NQR_line_MHz": 4.39}, "Hg": {"Vzz_1e21_V_per_m2": 6.78, "asymmetry": 0.39, "Vzz_axis": "at 27° to its shortest bond (to F)", "isotope": "201Hg", "quadrupole_coupling_size_MHz": 63.4, "highest_NQR_line_MHz": 32.5}, "F1": {"Vzz_1e21_V_per_m2": 20.5, "asymmetry": 0.01}, "F2": {"Vzz_1e21_V_per_m2": 18.4, "asymmetry": 0.0}}}, "structure": {"cell": {"a": 6.165, "c": 7.827}, "sites": [["Rb", "1a", 0, 0, 0], ["Rb", "2d", "1/3", "2/3", 0.3697], ["Hg", "2d", "1/3", "2/3", 0.8349], ["F", "3e", 0.5, 0, 0], ["F", "6i", 0.1682, 0.8318, 0.6862]], "relaxed_in": "r²SCAN", "starting_structure": "a calculated one from the Alexandria database"}, "ground_state": {"method": "r²SCAN", "program": "dft", "energy_above_hull_meV_per_atom": 46, "magnetic_order": "antiferromagnetic", "kind_of_order_is_decided_in_this_method": false}, "notes_on_the_results": {"notes": ["The gradients are those of the magnetic state, whose order, uneven filling of the orbitals or slight distortion can give a site a gradient or an asymmetry that the structure's symmetry forbids. Where it makes a site's atoms differ, the largest is given. Vzz runs from +18.9 to +20.5 at F1 and from +15.1 to +18.4 at F2. An NQR line leaves out the hyperfine field of that order, which would split it.", "The remaining notes are on the crystal's structure and ground state.", "The magnetic order is undecided, since the states that were compared may fill their orbitals differently.", "In its magnetic order, a distortion strains the crystal by up to 1.8% and shifts atoms by up to 0.04 Å, which is averaged out in the structure that is given.", "In r²SCAN, a gap as narrow as this crystal's is often half the real one, or less."]}, "run_times": {"this_property": ["r²SCAN single point with electric field gradients (28 atoms, 72 k-points, spin-polarised): 16 s on 16 vCPUs (Intel Xeon)."]}}